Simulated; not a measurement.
{"material": "amorphous Si₅₂N₂₃H₁₈B₇ at 2.011 g/cm³", "nominal_atomic_percent": {"B": 7.0, "H": 18.0, "N": 23.0, "Si": 52.0}, "how_its_cells_were_made": "Learned potentials (NEPs) cooled 6 melts of about 114 atoms (starting temperature 3000 to 3400 K) at 6.5 to 28 K/ps, at the stated density. Of several coolings of each, the amorphous one of lowest energy was annealed by the learned potential PET-MAD. The amorphous ones were 4 from NEP89 and 2 from the NEP fitted to PBEsol. VASP, in r²SCAN+rVV10 without spin, then relaxed each glass's atoms at 0 K. Springs hindered gas molecules from forming while it was hot. The density is an input. So fast a quench leaves far more dangling bonds than a real film has, and the composition may really crystallise or unmix.", "cell": "Number 3 of 6. One cell's values scatter about the glass's.", "atoms_in_the_cell": {"B": 8, "H": 20, "N": 26, "Si": 59}, "structure": {"method": "A learned potential's quench, last relaxed in r²SCAN+rVV10 by our DFT code.", "cubic_cell_side_angstrom": 12.067, "positions_angstrom": {"B": [[3.54, 8.31, 8.64], [2.72, 10.55, 7.91], [6.09, 4.27, 3.14], [6.13, 7.91, 5.65], [4.28, 8.99, 4.33], [4.56, 9.4, 6.72], [1.68, 9.35, 9.87], [7.11, 5.62, 5.06]], "H": [[6.3, 11.27, 4.93], [0.02, 3.24, 8.68], [7.74, 4.69, 5.47], [11.85, 4.18, 3.59], [0.82, 5.47, 7.28], [2.8, 6.3, 11.36], [6.92, 6.87, 11.96], [9.53, 2.99, 11.68], [9.9, 3.5, 5.19], [3.71, 0.08, 1.77], [11.4, 10.46, 7.92], [4.3, 9.13, 0.62], [4.41, 5.32, 12.05], [9.04, 1.69, 3.89], [9.5, 9.53, 9.02], [9.28, 4.09, 3.38], [4.3, 7.4, 8.46], [8.82, 2.51, 1.66], [2.93, 3.05, 4.13], [9.1, 5.98, 3.68]], "N": [[10.35, 7.9, 10.81], [2.42, 8.12, 9.53], [0.61, 9.4, 3.78], [1.79, 10.47, 1.49], [3.94, 9.78, 5.48], [11.64, 8.62, 1.27], [5.35, 8.02, 4.44], [0.89, 9.61, 11.07], [1.78, 10.46, 8.96], [2.24, 11.59, 4.13], [10.06, 8.36, 3.55], [7.13, 6.86, 5.83], [2.69, 11.69, 6.97], [5.02, 4.21, 2.17], [6.85, 3.04, 3.35], [3.48, 9.18, 3.15], [3.73, 9.52, 7.89], [4.59, 6.92, 2.04], [7.34, 7.65, 2.45], [0.4, 6.61, 3.01], [12.0, 6.12, 0.23], [9.36, 7.02, 1.15], [5.87, 8.83, 6.74], [6.34, 5.5, 3.85], [2.11, 7.79, 1.07], [2.35, 5.03, 1.57]], "Si": [[2.34, 2.99, 10.84], [2.19, 3.81, 5.21], [5.57, 2.6, 11.25], [10.9, 9.72, 6.73], [6.09, 3.03, 7.67], [10.41, 1.95, 11.04], [0.07, 5.56, 10.61], [11.65, 10.57, 4.62], [4.08, 5.42, 1.42], [8.15, 5.39, 9.05], [4.54, 2.67, 1.46], [1.1, 9.14, 0.63], [1.15, 12.04, 9.45], [2.21, 6.42, 10.01], [10.81, 7.4, 0.34], [7.94, 11.62, 7.86], [2.41, 12.04, 1.04], [8.55, 2.85, 3.09], [9.84, 9.54, 10.46], [5.94, 1.56, 3.06], [11.66, 5.57, 6.42], [8.59, 3.25, 7.98], [9.59, 10.1, 3.71], [10.58, 3.43, 6.5], [8.77, 10.39, 6.0], [11.72, 10.94, 10.91], [3.53, 3.25, 7.23], [7.37, 9.26, 7.53], [10.46, 7.38, 7.3], [10.3, 6.63, 9.59], [0.75, 0.52, 4.15], [0.56, 2.18, 5.88], [5.93, 0.73, 7.67], [3.48, 4.53, 9.29], [8.99, 7.19, 2.85], [7.13, 0.24, 1.43], [9.15, 11.18, 1.6], [7.79, 7.73, 0.75], [8.1, 9.9, 11.95], [3.38, 11.41, 5.4], [0.78, 1.43, 1.88], [6.06, 11.07, 11.73], [5.44, 0.4, 5.19], [2.22, 3.3, 1.11], [1.96, 1.15, 7.49], [3.65, 8.3, 1.66], [5.06, 0.55, 10.08], [7.34, 1.12, 11.31], [5.89, 4.3, 9.66], [2.05, 10.14, 3.18], [11.06, 0.35, 0.61], [8.15, 7.02, 7.29], [8.78, 1.27, 9.42], [0.48, 5.33, 4.24], [0.13, 3.25, 10.18], [5.9, 7.03, 3.15], [1.2, 6.32, 1.44], [11.72, 8.21, 2.99], [2.82, 0.7, 10.89]]}}, "density": {"method": "It's an input.", "g_per_cm3": 2.01}, "pressure": {"method": "The static pressure at that density, in r²SCAN+rVV10 by our DFT code.", "known_error": "It was within 1.5 GPa of VASP's in 19 films. It depends on the quench, and isn't a prediction of a deposited film's stress.", "gpa": -1.8}, "thermal_conductivity": {"method": "Calculated by the harmonic theory of Allen and Feldman, in r²SCAN+rVV10 without spin, by our plane-wave PAW DFT code. That relaxed the cell's atoms again at its volume, to 0.003 eV/Å, and found its force constants by perturbation theory, at 500 eV and the k-point (¼, ¼, ¼). They were interpolated to 4×4×4 wavevectors, with the long-ranged forces of the Born charges. A mode's diffusivity sums its couplings to the others by the heat flux, and we gave that sum's delta function a Gaussian's standard deviation of 1.3 meV, which is four spacings of the lower half of the modes. The modes have Bose–Einstein statistics, and the structure is frozen at every temperature. Anharmonicity, the long free paths of sound waves, any electrons' heat and a film's interfaces are left out.", "known_error": "It failed its check, and can read far too low. For 17 films of silicon nitride, silicon and carbon at room temperature, it gave a median 0.7 of the measured value, and 0.4 to 1.0 for eight in ten. It told them apart no better than one constant does. Hydrogenated silicon came out at a third of the measured value, and a bulk diamond-like carbon at under a tenth. Three carbon films read 0.8 to 1.5 at room temperature, and 0.4 to 0.9 at 100 K.", "cautions": ["Some of these results are doubtful; see the notes after them."], "at_300_k_w_per_m_k": 0.612, "along_x_y_and_z_at_300_k_w_per_m_k": [0.608, 0.593, 0.634], "by_temperature_w_per_m_k": {"100 K": 0.336, "150 K": 0.455, "200 K": 0.53, "250 K": 0.578, "300 K": 0.612, "400 K": 0.653, "500 K": 0.676, "600 K": 0.69}, "notes_on_the_results": {"cautions": ["In this cell, halving or doubling the Gaussian changes the value at 100 K by 10%."]}}, "dielectric_response": {"method": "Perturbation theory in r²SCAN+rVV10 by our DFT code, on a shifted 2×2×2 mesh, with the ions' part from the harmonic modes at Γ. One soft mode can dominate that part in a cell.", "known_error": "These weren't checked against measurements, and defect levels in a quenched cell's gap can inflate them. In 16 cells the electronic constant was a median 7% above that of a method in VASP, and the static one 11%.", "electronic_dielectric_constant": 8.63, "static_dielectric_constant": 10.6, "mean_born_charges_e": {"B": 2.1, "H": -0.55, "N": -2.75, "Si": 1.11}}, "run_times": ["r²SCAN+rVV10 relaxation, perturbation theory with a field and Allen–Feldman sums in our DFT code (113 atoms): 1,655 s on 16 vCPUs (AMD EPYC)."]}